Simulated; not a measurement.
{"formula": "LaBiS3", "space_group": "P2_1/m", "property": "effective masses", "method": {"name": "r²SCAN+rVV10 without spin–orbit coupling or phonons, as the bare bands' conductivity masses, averaged over each edge's carriers at 300 K", "program": "The DFT code and BoltzTraP2 26.3.1"}, "notes": ["A carrier's mass is the harmonic mean over directions.", "The distance to the next band is the least at one k-point, among the states within 0.1 eV of the edge.", "A density-of-states mass gives the effective density of states at 300 K, and can lie under the conductivity mass where a band isn't parabolic.", "Spin–orbit coupling on its heavy atoms can change the masses markedly.", "Coordinates of k are in the reciprocal axes of the conventional cell.", "The remaining notes are on the crystal's structure and ground state.", "Without spin–orbit coupling, the gap in r²SCAN+rVV10 of a compound of Pb, Bi or Po can be far wider than the real one, as it is in PbTe and Bi₂Te₃.", "With spin–orbit coupling a gap in r²SCAN+rVV10 is usually too narrow, so it needn't be nearer the real one than the gap without."], "caution": "Some of these results are doubtful; see the notes after them.", "values": {"electron_mass_mₑ": 1.1, "electron_masses_by_direction_mₑ": {"along b": 0.61, "at 27° from the normal to the bc plane": 1.5, "at 3° from [10−1]": 2.8}, "electron_density_of_states_mass_mₑ": 1.3, "effective_density_of_conduction_states_at_300_K_per_cm3": 3.8e+19, "conduction_bottom_at": "Γ", "distance_to_the_next_conduction_band_eV": 0.03, "hole_mass_mₑ": 3.9, "hole_masses_by_direction_mₑ": {"along b": 2.4, "at 4° from a": 3.3, "at 4° from the normal to the ab plane": 16}, "hole_density_of_states_mass_mₑ": 2.7, "effective_density_of_valence_states_at_300_K_per_cm3": 1.1e+20, "valence_top_at": "zone-boundary point k = (0.5, 0, 0)", "distance_to_the_next_valence_band_eV": 0.02}, "structure": {"cell": {"a": 11.277, "b": 4.037, "c": 22.268, "beta": 102.66}, "sites": [["La", "2e", 0.0904, 0.25, 0.3647], ["La", "2e", 0.1973, 0.25, 0.036], ["La", "2e", 0.3106, 0.25, 0.233], ["La", "2e", 0.6901, 0.25, 0.2635], ["Bi", "2e", 0.0288, 0.25, 0.851], ["Bi", "2e", 0.1738, 0.25, 0.5558], ["Bi", "2e", 0.4444, 0.25, 0.9163], ["Bi", "2e", 0.5339, 0.25, 0.5877], ["S", "2e", 0.0433, 0.25, 0.2305], ["S", "2e", 0.1225, 0.25, 0.6689], ["S", "2e", 0.2534, 0.25, 0.8184], ["S", "2e", 0.3611, 0.25, 0.4625], ["S", "2e", 0.4574, 0.25, 0.1361], ["S", "2e", 0.4967, 0.25, 0.7261], ["S", "2e", 0.6535, 0.25, 0.0096], ["S", "2e", 0.6645, 0.25, 0.3962], ["S", "2e", 0.7509, 0.25, 0.6753], ["S", "2e", 0.7911, 0.25, 0.8633], ["S", "2e", 0.9131, 0.25, 0.5414], ["S", "2e", 0.9481, 0.25, 0.0518]], "relaxed_in": "r²SCAN+rVV10", "starting_structure": "a guess, made by putting other elements into another crystal's structure, and relaxing or resizing it with learned potentials"}, "ground_state": {"method": "r²SCAN+rVV10", "program": "dft", "energy_above_hull_meV_per_atom": 0, "magnetic_order": "none"}, "notes_on_the_results": {"notes": ["With spin–orbit coupling the conduction bottom is at the zone-boundary point k = (0, 0, 0.5), so the electrons' masses may differ from these.", "The remaining notes are on the crystal's structure and ground state.", "Learned potentials relaxed some other structures of this formula and put them higher, and DFT didn't calculate them, so one may still be lower.", "The ground state's band edges weren't searched for again with spin–orbit coupling, so its gap with that may be too wide."], "on_the_method": {"known_error": "We have no test on bands as narrow as its holes', whose masses depend strongly on the functional, and whose real carriers often hop as small polarons."}}, "run_times": {"this_property": ["r²SCAN+rVV10 single point with band energies, 5 runs (40 atoms, 10 k-points): from 13 s (bands at 21 k-points) to 6.2 min (bands at 320 k-points) on 16 vCPUs, summing to 13 min.", "BoltzTraP2, band interpolation and Boltzmann transport (40 atoms, 10 bands, 384 irreducible k-points): 4 s on 4 vCPUs (AMD EPYC).", "Together these used 3.5 vCPU-hours."]}}